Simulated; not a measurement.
{"formula": "VNi2Pt", "space_group": "I4/mmm", "property": "plasma frequency and Fermi velocity", "method": {"name": "r²SCAN", "program": "The DFT code and BoltzTraP2 26.3.1", "known_error": "In our tests on 28 metals, its plasma frequencies missed the measured ones by 13% in the median and were mostly too high, most of all in the magnets Fe and FeSn, at 1.7 and 2.6 times the measured."}, "notes": ["BoltzTraP2 interpolated the bands from 833 irreducible k-points. The sums over the Fermi surface are at 300 K, without spin–orbit coupling. The plasma frequency is Drude's, unscreened. All electrons are taken to have one mean free path λ, which isn't calculated. Correlations that make electrons heavier are left out.", "These are the figures of the magnetic order that is given, and can change much with that order.", "The remaining notes are on the crystal's structure and ground state.", "r²SCAN can give a metal moments that are too large, or that the real one lacks, and can choose the wrong order."], "values": {"plasma_frequency_eV": 3.89, "rms_fermi_velocity_1e5_m_per_s": 3.31, "resistivity_times_mean_free_path_1e-16_ohm_m2": 11.6, "lowest_plasma_frequency_eV": 3.57, "highest_plasma_frequency_eV": 4.04, "resistivity_times_mean_free_path_along_best_axis_1e-16_ohm_m2": 10.4, "resistivity_times_mean_free_path_along_worst_axis_1e-16_ohm_m2": 15.1}, "structure": {"cell": {"a": 3.645, "c": 7.371}, "sites": [["V", "2a", 0, 0, 0], ["Ni", "4d", 0, 0.5, 0.25], ["Pt", "2b", 0, 0, 0.5]], "relaxed_in": "r²SCAN", "starting_structure": "a calculated one from the Open Quantum Materials Database"}, "ground_state": {"method": "r²SCAN", "program": "dft", "energy_above_hull_meV_per_atom": 41, "magnetic_order": "antiferromagnetic"}, "notes_on_the_results": {"notes": ["The plasma frequency is 4.04 eV in the ab plane and 3.57 along c, with a root mean square of 3.89. On their own k-mesh, these sums have 0.65 states per eV and atom at the Fermi level.", "The resistivity times λ is 10.4 × 10⁻¹⁶ Ω m² in the ab plane and 15.1 along c, with a harmonic mean of 11.6.", "The remaining notes are on the crystal's structure and ground state.", "The crystal lies 41 meV per atom above another structure of this formula, one from Alexandria in space group I-4m2."]}, "run_times": {"this_property": ["r²SCAN single point with band energies, 6 runs (8 atoms, 2,400 k-points, spin-polarised): from 23 s (bands at 310 k-points) to 81 s (bands at 417 k-points) on 16 vCPUs, summing to 4.4 min.", "BoltzTraP2, band interpolation and Boltzmann transport, 3 runs (8 atoms, 18 bands): from 6 s (150 irreducible k-points) to 9 s (833 irreducible k-points) on 4 vCPUs (Intel Xeon), summing to 22 s.", "Together these used 72 vCPU-minutes."]}}